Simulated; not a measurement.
{"formula": "LaFeIrO6", "space_group": "P312", "property": "lattice thermal conductivity", "of": {"temperature_K": 300}, "method": {"name": "harmonic phonons by finite displacements in r²SCAN+U", "program": "Our DFT code for the forces and phonopy 4.13 for the interpolation, with our own scripts for the force constants and sums", "known_error": "In our tests of r²SCAN, 11 of 136 crystals with a measured structure had an imaginary mode, and in 7 crystals whose lowest mode was at 20i to 73i cm⁻¹, VASP's lay within 9 cm⁻¹ of it."}, "notes": ["The values leave out spin–orbit coupling.", "The remaining notes are on the crystal's structure and ground state.", "The magnetic orders were compared without spin–orbit coupling, which is strong on Ir, and can change which is lowest.", "r²SCAN+U can choose the wrong magnetic order, or give one to a crystal that really has none."], "caution": "Some of these results are doubtful; see the notes after them.", "structure": {"cell": {"a": 5.201, "c": 5.139}, "sites": [["La", "1a", 0, 0, 0], ["Fe", "1d", "1/3", "2/3", 0.5], ["Ir", "1f", "2/3", "1/3", 0.5], ["O", "6l", -0.0116, 0.3651, 0.7093]], "relaxed_in": "r²SCAN+U (U = 2.5 eV on Fe)", "starting_structure": "a guess, made by putting other elements into another crystal's structure, and relaxing or resizing it with learned potentials"}, "values": {"conductivity_W_per_m_K": null}, "ground_state": {"method": "r²SCAN+U", "program": "our DFT code", "energy_above_hull_meV_per_atom": 10, "magnetic_order": "antiferromagnetic"}, "notes_on_the_results": {"notes": ["No conductivity was calculated, since the Boltzmann equation needs every phonon to be real.", "There are imaginary modes at 1 of the 4 wavevectors that were calculated. The lowest calculated mode is 17i cm⁻¹ at L. It has 53% of its kinetic energy on La, 21% on Ir and 18% on O, and moves the atoms mostly perpendicular to c. So the crystal would probably distort at 0 K, unless zero-point motion prevents it. Heat can make such a structure stable, which harmonic phonons can't show.", "The remaining notes are on the crystal's structure and ground state.", "The crystal has moments on Ir, which has no U, and in our tests on such compounds the gap in r²SCAN+U was typically a third of HSE06's."]}, "run_times": {"this_property": ["Our DFT code, r²SCAN+U single point, 47 runs (spin-polarised): from 16 s to 80 s (both of those: 18 atoms, 256 k-points) on 16 vCPUs, summing to 43 min.", "Our DFT code, PBEsol+U single point, 14 runs (18 atoms, spin-polarised): from 7 s (32 k-points, light settings) to 28 s (256 k-points) on 4 vCPUs (AMD EPYC), summing to 3.7 min.", "Our DFT code, PBEsol+U search for the lowest filling of the orbitals, 2 runs (18 atoms, 12 k-points, spin-polarised, light settings): 7 to 10 s each on 4 vCPUs (AMD EPYC).", "Our DFT code, PBEsol+U relaxation (18 atoms, 108 k-points, spin-polarised, 6 steps): 13 s on 16 vCPUs (AMD EPYC).", "Our DFT code, PBEsol+U single point with band energies (18 atoms, 196 k-points, bands at 73 k-points, spin-polarised): 18 s on 16 vCPUs (AMD EPYC).", "Our DFT code, PBEsol+U single point with band energies (18 atoms, 196 k-points, bands at 7 k-points, spin-polarised): 18 s on 4 vCPUs (AMD EPYC).", "phonopy, phonon spectrum and thermal properties from given force constants (9 atoms): 2 s on 4 vCPUs (AMD EPYC).", "phonopy, phonon density of states from given force constants (9 atoms): 2 s on 4 vCPUs (AMD EPYC).", "Together these used 12 vCPU-hours."]}}